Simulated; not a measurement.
{"formula": "CsPbI2Br", "space_group": "Pnma", "property": "relaxed structure and ground state", "method": {"name": "r²SCAN+rVV10", "program": "dft", "spin_orbit_shift_from": {"band gap": "r²SCAN+rVV10+SOC", "formation energy": "r²SCAN+rVV10+SOC"}, "in_general": "The crystal is relaxed with density functional theory in a plane-wave PAW code, using r²SCAN+rVV10, with spin. That is r²SCAN, a meta-GGA functional, with the nonlocal rVV10 term for dispersion forces. DFT starts from a learned potential's guess (PET-MAD or PET-OMat) where that lies near the starting structure, and from the starting structure too where the guess goes far. A few collinear magnetic orders are tried wherever a moment survives, and the relaxation keeps the starting symmetry unless such an order lowers it. All this is at 0 K, for perfectly ordered crystals, without zero-point energy, spin–orbit coupling or a Hubbard U.", "caveats": ["The real perovskite has I and Br mixed. This is an ordered model of it."]}, "structure": {"cell": {"a": 8.96, "b": 11.59, "c": 8.555}, "sites": [["Cs", "4c", 0.0803, 0.25, 0.5038], ["Pb", "4a", 0, 0, 0], ["I", "8d", 0.2025, 0.5485, 0.6979], ["Br", "4c", 0.4802, 0.25, 0.5877]], "relaxed_in": "r²SCAN+rVV10", "starting_structure": "a guess, made by putting Br on a third of the I sites of the black orthorhombic CsPbI3 from the Crystallography Open Database", "before_relaxation": {"space_group": "Pnma", "cell": {"a": 8.708, "b": 12.264, "c": 8.427}, "sites": [["Cs", "4c", 0.0616, 0.25, 0.4799], ["Pb", "4a", 0, 0, 0], ["I", "8d", 0.1987, 0.5327, 0.6955], ["Br", "4c", 0.497, 0.25, 0.5646]]}}, "values": {"volume_Å3_per_atom": 44.42, "density_g_per_cm3": 5.04, "formation_energy_eV_per_atom": -1.273, "cohesive_energy_eV_per_atom": 2.93, "band_gap_eV": 2.13, "least_direct_gap_eV": 2.13, "formation_energy_with_spin_orbit_eV_per_atom": -1.216, "band_gap_with_spin_orbit_eV": 1.08, "magnetic_order": "none"}, "notes_on_the_results": {"notes": ["Relaxed CsPbI₂Br: space group Pnma, 20 atoms in the primitive cell, 44.42 Å³ per atom, 5.04 g/cm³", "Neighbours: Cs has 2 Br at 3.61 and 3.65 Å and 6 I (2 at 3.85, 2 at 3.99 and 2 at 4.01 Å). Pb has 2 Br at 3.00 Å and 4 I at 3.21 Å [PbBr₂I₄ octahedron]. I has 2 Pb at 3.21 Å (150° apart) and 3 Cs (1 at 3.85, 1 at 3.99 and 1 at 4.01 Å). Br has 2 Pb at 3.00 Å (150° apart) and 2 Cs at 3.61 and 3.65 Å.", "DFT ends in this structure both from the starting structure and from a learned potential's guess.", "Formation energy: −1.273 eV per atom, from bcc Cs (space group Im-3m), fcc Pb (space group Fm-3m), solid I₂ (space group Cmce) and solid Br₂ (space group Cmce).", "Magnetism: no moments survive from a start with parallel spins.", "Band gap (r²SCAN+rVV10): 2.13 eV, direct, at Γ.", "Band gap in r²SCAN+rVV10, with spin–orbit coupling: 1.08 eV, against 2.13 eV without it. With it the gap is direct, or nearly so.", "In r²SCAN+rVV10 the coupling raises the formation energy by 0.057 eV per atom, to −1.216."]}, "run_times": {"this_calculation": ["The learned potential PET-MAD, first guess at the structure, which DFT may not use (20 atoms): 11 s on 4 vCPUs (AMD EPYC).", "r²SCAN+rVV10 single point, 2 runs (20 atoms, 18 k-points, spin-polarised): 13 to 21 s each on 16 vCPUs.", "r²SCAN+rVV10 single point (20 atoms, 8 k-points): 13 s on 4 vCPUs (AMD EPYC).", "r²SCAN+rVV10 relaxation, 3 runs (20 atoms): from 21 s (8 k-points, 5 steps) to 51 s (54 k-points, 3 steps) on 16 vCPUs (Intel Xeon), summing to 1.8 min.", "r²SCAN+rVV10 single point with band energies, 2 runs (20 atoms, 18 k-points): 12 s (bands at 4 k-points) and 17 s (bands at 47 k-points) on 16 vCPUs.", "r²SCAN+rVV10+SOC single point with band energies, 2 runs (20 atoms, 8 k-points): 25 s (bands at 9 k-points) and 30 s (with a search for the band edges over many further k-points) on 16 vCPUs (AMD EPYC).", "Together these used 62 vCPU-minutes."]}}